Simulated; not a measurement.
{"material": "Pb on diamond(001)", "family": "contacts to diamond", "design": {"semiconductor": "diamond", "face": "(001)", "contact": "Pb", "termination": null}, "name": "Pb on diamond(001)", "semiconductor": "diamond", "semiconductor_face": "(001)", "contact": "Pb", "contact_structure": "fcc", "contact_space_group": "Fm-3m", "spin": "none, so any magnetic order is left out", "terminating_element": null, "segregated_element": null, "method": "Periodic cells of alternating semiconductor and contact, each with two interfaces and its own orientation of the contact, which takes the strain. The learned potential PET-MAD chose each cell's endings and arrangement. Our DFT code then relaxed all but the semiconductor's middle in r²SCAN (PAW, 480 eV). A barrier joins r²SCAN's Fermi level to the bulk's HSE06 band edges through the electrostatic potential in that middle, with spin–orbit coupling in the valence edge. It and the interface energy are means of the cell's two interfaces. The interface energy is against the bulk semiconductor and the strained contact, whose strain energy is the learned potential's, at the chemical potentials given, which are in the middle of any range that is left free, and against the pure element for any added atoms. That with no reservoir has each cell at the potentials that favour it least, of those that the two crystals allow. A relaxation has settled once its forces are under 0.12 eV/Å and the next step promises under 0.03 eV, or once they are under 0.35 eV/Å and two steps have gained under 0.03 eV.", "check_against_measurements": {"summary": "This method failed its comparison with measurements on such contacts. Against published hole barriers of 38 contacts on bare or terminated diamond, it was 0.62 eV off (root mean square), and 0.31 eV too high on average. The difference between two contacts or terminations was 0.66 eV off, which ties with the 0.67 eV of predicting none. Compounds and interface energies are unchecked. That comparison came before terminated faces were made to keep their order, and a rerun of most of those cases was no better. The calculated gap is 5.30 eV, against a measured 5.47 (as quoted by Baumann and Nemanich, Journal of Applied Physics 83, 2072, 1998). So these values are this method's, and aren't known to be a real contact's.", "properties": {}}, "notes": ["with one cell, the barrier is that of the arrangement found, and another search could give a different one", "every interface is clean and at 0 K; the search lets the outer 3 to 4 Å of each crystal mix, which for a reactive metal can take up most or all of the contact, as that may be only 11 Å thick", "the search is short and can miss the lowest arrangement, and the barriers have no image lowering or band bending", "the k-mesh is shifted to leave out the zone's centre, so states at a band's very edge aren't sampled; a negative barrier means that the Fermi level lies in the band, and its size is rough", "VASP supplied the band edges' small steps from the k-mesh to the true extrema, and the spin–orbit shift"], "electron_barrier_eV": 4.35, "hole_barrier_eV": 0.94, "hse06_band_gap_eV": 5.3, "interface_energy_J_per_m2": 4.47, "interface_energy_with_no_reservoir_J_per_m2": 4.47, "values_are": "means over the cells", "cells_without_a_result": 0, "barrier_standard_error_eV": 0.14, "barrier_standard_error_is": "from the 0.14 eV by which such a contact's cells usually scatter", "chemical_potentials_against_the_elements_eV": {"C": 0.0, "Pb": 0.0}, "cells": [{"contact_face": "(100)", "contact_strains_percent": [0.8, 0.8], "area_angstrom2": 25.4, "formula": "C88Pb12", "electron_barrier_eV": 4.35, "hole_barrier_eV": 0.94, "interface_energy_J_per_m2": 4.47, "k_mesh": [6, 6, 1], "largest_force_eV_per_angstrom": 0.227, "relaxation_settled": true, "thickest_mixed_layer_angstrom": 0.0, "contact_atoms": 12, "contact_atoms_over_3.6_angstrom_from_the_semiconductors": 8, "structure_from_the_learned_potential": {"lattice_angstrom": [[5.035, 0.0, 0.0], [0.0, 5.035, 0.0], [1.21, 0.014, 35.481]], "species": ["Pb", "Pb", "Pb", "Pb", "C", "C", "C", "C", "C", "C", "C", "C", "C", "C", "C", "C", "C", "C", "C", "C", "C", "C", "C", "C", "C", "C", "C", "C", "C", "C", "C", "C", "C", "C", "C", "C", "C", "C", "C", "C", "C", "C", "C", "C", "C", "C", "C", "C", "C", "C", "C", "C", "C", "C", "C", "C", "C", "C", "C", "C", "C", "C", "C", "C", "C", "C", "C", "C", "C", "C", "C", "C", "C", "C", "C", "C", "C", "C", "C", "C", "C", "C", "C", "C", "C", "C", "C", "C", "C", "C", "C", "C", "Pb", "Pb", "Pb", "Pb", "Pb", "Pb", "Pb", "Pb"], "cartesian_positions_angstrom": [[2.515, 2.509, -14.532], [-0.008, -0.021, -14.439], [2.523, 0.009, -12.055], [0.002, 2.517, -11.619], [-0.001, 4.234, -9.715], [0.002, 0.798, -9.719], [2.519, 0.75, -9.649], [2.517, 4.278, -9.651], [3.784, 1.159, -8.917], [3.782, 3.867, -8.916], [1.253, 1.156, -8.918], [1.253, 3.875, -8.916], [3.778, 2.513, -8.103], [1.258, 2.514, -8.113], [3.786, 5.032, -7.9], [1.25, 5.035, -7.897], [5.038, 2.515, -7.176], [2.515, 2.52, -7.182], [2.517, 5.034, -7.06], [5.036, -0.001, -7.051], [2.518, 1.278, -6.233], [2.519, 3.758, -6.231], [0.001, 3.758, -6.225], [5.036, 1.274, -6.227], [1.259, 1.278, -5.342], [3.776, 3.759, -5.339], [1.262, 3.756, -5.339], [3.778, 1.274, -5.341], [1.26, 0.001, -4.46], [3.776, 5.035, -4.456], [1.26, 2.516, -4.442], [3.776, 2.516, -4.445], [2.518, 2.518, -3.561], [2.518, 0.0, -3.561], [0.0, 2.518, -3.561], [0.0, 0.0, -3.561], [2.518, 3.777, -2.67], [2.518, 1.259, -2.67], [0.0, 3.777, -2.67], [0.0, 1.259, -2.67], [3.777, 1.259, -1.78], [3.777, 3.777, -1.78], [1.259, 1.259, -1.78], [1.259, 3.777, -1.78], [3.777, 2.518, -0.89], [3.777, 5.036, -0.89], [1.259, 2.518, -0.89], [1.259, 5.036, -0.89], [0.0, 0.0, 0.0], [0.0, 2.518, 0.0], [2.518, 0.0, 0.0], [2.518, 2.518, 0.0], [0.0, 1.259, 0.89], [0.0, 3.777, 0.89], [2.518, 1.259, 0.89], [2.518, 3.777, 0.89], [1.259, 3.777, 1.78], [1.259, 1.259, 1.78], [3.777, 3.777, 1.78], [3.777, 1.259, 1.78], [1.259, 0.0, 2.67], [1.259, 2.518, 2.67], [3.777, 0.0, 2.67], [3.777, 2.518, 2.67], [2.518, 2.518, 3.561], [2.518, 0.0, 3.561], [5.036, 2.518, 3.561], [5.036, 0.0, 3.561], [2.515, 3.76, 4.448], [-0.006, 3.762, 4.45], [2.512, 1.277, 4.448], [-0.002, 1.272, 4.452], [3.772, 3.757, 5.338], [1.255, 3.758, 5.34], [3.776, 1.274, 5.34], [1.254, 1.273, 5.341], [3.774, 5.034, 6.166], [1.255, 5.032, 6.173], [1.252, 2.513, 6.295], [3.768, 2.516, 6.29], [5.025, -0.0, 7.013], [2.524, 5.037, 7.008], [2.511, 2.514, 7.221], [-0.009, 2.515, 7.227], [5.023, 3.873, 8.034], [5.02, 1.16, 8.033], [2.517, 1.159, 8.029], [2.52, 3.876, 8.025], [1.257, 4.278, 8.765], [1.251, 0.75, 8.766], [3.771, 4.236, 8.835], [3.767, 0.796, 8.836], [3.775, 2.517, 10.729], [1.256, 0.005, 11.179], [3.725, -0.008, 13.585], [1.19, 2.512, 13.682], [1.212, -0.004, 16.046], [3.721, 2.512, 16.02], [3.721, 0.003, 18.579], [1.201, 2.515, 18.609]]}, "structure_relaxed_in_r2scan": {"lattice_angstrom": [[5.035, 0.0, 0.0], [0.0, 5.035, 0.0], [1.186, 0.009, 35.41]], "species": ["Pb", "Pb", "Pb", "Pb", "C", "C", "C", "C", "C", "C", "C", "C", "C", "C", "C", "C", "C", "C", "C", "C", "C", "C", "C", "C", "C", "C", "C", "C", "C", "C", "C", "C", "C", "C", "C", "C", "C", "C", "C", "C", "C", "C", "C", "C", "C", "C", "C", "C", "C", "C", "C", "C", "C", "C", "C", "C", "C", "C", "C", "C", "C", "C", "C", "C", "C", "C", "C", "C", "C", "C", "C", "C", "C", "C", "C", "C", "C", "C", "C", "C", "C", "C", "C", "C", "C", "C", "C", "C", "C", "C", "C", "C", "Pb", "Pb", "Pb", "Pb", "Pb", "Pb", "Pb", "Pb"], "cartesian_positions_angstrom": [[2.509, 2.517, -14.422], [0.0, -0.012, -14.418], [2.518, 0.002, -11.993], [-0.005, 2.519, -11.537], [-0.002, 4.22, -9.724], [0.001, 0.819, -9.724], [2.517, 0.767, -9.651], [2.52, 4.271, -9.649], [3.783, 1.172, -8.919], [3.783, 3.862, -8.915], [1.253, 1.172, -8.916], [1.252, 3.867, -8.919], [3.779, 2.516, -8.112], [1.257, 2.521, -8.117], [3.784, 5.037, -7.904], [1.25, 5.036, -7.905], [5.038, 2.519, -7.18], [2.516, 2.517, -7.186], [2.516, 5.034, -7.066], [5.036, 0.001, -7.057], [2.519, 1.274, -6.234], [2.518, 3.76, -6.233], [0.001, 3.761, -6.229], [5.034, 1.276, -6.228], [1.26, 1.276, -5.342], [3.777, 3.762, -5.34], [1.259, 3.763, -5.339], [3.775, 1.274, -5.339], [1.26, 0.002, -4.454], [3.775, 5.036, -4.452], [1.259, 2.518, -4.444], [3.776, 2.518, -4.444], [2.518, 2.518, -3.561], [2.518, 0.0, -3.561], [0.0, 2.518, -3.561], [0.0, 0.0, -3.561], [2.518, 3.777, -2.67], [2.518, 1.259, -2.67], [0.0, 3.777, -2.67], [0.0, 1.259, -2.67], [3.777, 1.259, -1.78], [3.777, 3.777, -1.78], [1.259, 1.259, -1.78], [1.259, 3.777, -1.78], [3.777, 2.518, -0.89], [3.777, 5.036, -0.89], [1.259, 2.518, -0.89], [1.259, 5.036, -0.89], [0.0, 0.0, 0.0], [0.0, 2.518, 0.0], [2.518, 0.0, 0.0], [2.518, 2.518, 0.0], [0.0, 1.259, 0.89], [0.0, 3.777, 0.89], [2.518, 1.259, 0.89], [2.518, 3.777, 0.89], [1.259, 3.777, 1.78], [1.259, 1.259, 1.78], [3.777, 3.777, 1.78], [3.777, 1.259, 1.78], [1.259, 0.0, 2.67], [1.259, 2.518, 2.67], [3.777, 0.0, 2.67], [3.777, 2.518, 2.67], [2.518, 2.518, 3.561], [2.518, 0.0, 3.561], [5.036, 2.518, 3.561], [5.036, 0.0, 3.561], [2.52, 3.76, 4.454], [-0.001, 3.762, 4.453], [2.522, 1.275, 4.453], [-0.001, 1.274, 4.454], [3.778, 3.761, 5.344], [1.26, 3.764, 5.343], [3.775, 1.275, 5.345], [1.263, 1.274, 5.343], [3.781, 5.035, 6.174], [1.264, 5.037, 6.179], [1.26, 2.519, 6.294], [3.778, 2.518, 6.298], [5.033, -0.001, 7.023], [2.529, 5.036, 7.024], [2.518, 2.519, 7.233], [0.003, 2.518, 7.231], [5.033, 3.864, 8.042], [5.028, 1.171, 8.042], [2.527, 1.17, 8.041], [2.529, 3.865, 8.042], [1.263, 4.273, 8.775], [1.261, 0.768, 8.775], [3.78, 4.22, 8.851], [3.778, 0.819, 8.854], [3.765, 2.52, 10.664], [1.256, 0.002, 11.116], [3.735, 0.0, 13.548], [1.15, 2.52, 13.546], [1.232, -0.002, 15.874], [3.721, 2.517, 15.928], [3.696, 0.013, 18.663], [1.184, 2.522, 18.613]]}}], "run_times": ["structure search with the learned potential PET-MAD (100 atoms): 812 s on 16 vCPUs (AMD EPYC).", "r²SCAN relaxation in our DFT code (100 atoms): 161 s on 16 vCPUs (Intel Xeon).", "r²SCAN single point in our DFT code (100 atoms): 212 s on 16 vCPUs (Intel Xeon)."]}